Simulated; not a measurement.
{"material": "amorphous Si₄₂Al₂₃Zr₂₃B₁₂ oxynitride with 44% N", "nominal_atomic_percent": {"Al": 9.22, "B": 4.81, "N": 26.37, "O": 33.56, "Si": 16.83, "Zr": 9.22}, "how_its_cells_were_made": "The learned potential PET-MAD-S 1.6 cooled 6 melts of about 100 atoms (starting temperature 4000 to 4400 K) at 110 to 120 K/ps, with its pressure corrected to DFT's, to 45% of their starting temperature, and then to 300 K in a few ps. VASP, in r²SCAN+rVV10 without spin, then relaxed each glass's atoms and volume at 0 K. Springs kept the hot anions from pairing. So fast a quench leaves more disorder than a real glass has, and the composition may really crystallise or unmix.", "cell": "Number 1 of 6. One cell's values scatter about the glass's.", "atoms_in_the_cell": {"Al": 9, "B": 5, "N": 26, "O": 34, "Si": 17, "Zr": 9}, "structure": {"method": "A learned potential's quench, last relaxed in r²SCAN+rVV10 by our DFT code.", "cubic_cell_side_angstrom": 10.531, "positions_angstrom": {"Al": [[9.7, 2.68, 10.38], [10.48, 6.7, 4.66], [8.29, 2.11, 2.62], [9.43, 4.26, 3.7], [0.35, 1.84, 4.86], [1.4, 0.88, 9.67], [8.93, 5.05, 7.23], [1.28, 8.97, 4.0], [5.91, 0.6, 8.13]], "B": [[2.55, 2.84, 4.47], [5.36, 6.99, 2.47], [9.99, 0.3, 1.22], [10.16, 2.17, 7.51], [0.52, 3.46, 8.72]], "N": [[3.96, 2.01, 4.96], [1.89, 1.59, 3.68], [2.57, 5.2, 1.36], [5.89, 9.7, 4.53], [4.68, 6.95, 1.18], [5.46, 4.4, 1.64], [2.7, 1.89, 0.03], [0.75, 0.05, 0.63], [0.44, 5.21, 3.5], [9.48, 1.63, 1.3], [9.16, 9.61, 1.58], [4.08, 1.05, 7.74], [10.01, 1.24, 6.46], [4.54, 0.96, 2.47], [0.17, 1.97, 8.89], [1.69, 7.4, 4.87], [4.06, 4.91, 9.68], [10.15, 6.22, 6.4], [6.35, 1.39, 6.51], [6.74, 6.59, 2.61], [6.97, 1.31, 3.73], [7.53, 8.18, 10.26], [1.56, 3.27, 5.46], [9.17, 7.63, 3.73], [9.92, 7.08, 0.78], [10.18, 3.69, 7.49]], "O": [[0.12, 10.21, 4.58], [8.49, 4.75, 5.1], [5.76, 1.85, 9.5], [5.92, 4.04, 4.69], [9.57, 2.53, 3.86], [2.05, 10.09, 8.74], [3.05, 9.34, 1.12], [8.12, 4.13, 2.47], [6.78, 2.19, 1.49], [10.38, 8.45, 9.06], [2.93, 9.67, 4.04], [2.62, 7.43, 10.13], [7.7, 5.52, 0.24], [0.83, 8.45, 2.38], [0.19, 4.14, 10.03], [4.75, 7.43, 3.61], [6.5, 6.56, 5.53], [6.49, 9.54, 1.93], [7.47, 0.29, 10.33], [4.9, 8.96, 9.88], [3.05, 3.88, 3.53], [3.55, 5.95, 6.55], [6.57, 9.56, 8.05], [9.0, 6.42, 8.63], [5.93, 7.02, 8.43], [1.13, 6.43, 8.3], [4.63, 3.48, 7.26], [7.09, 4.75, 7.13], [2.18, 0.34, 6.14], [1.96, 3.83, 8.43], [8.09, 2.88, 9.77], [3.69, 8.92, 6.91], [8.2, 9.98, 5.57], [10.16, 8.75, 6.71]], "Si": [[6.9, 0.41, 5.24], [5.86, 0.05, 3.04], [9.76, 8.06, 2.21], [3.89, 8.2, 0.36], [2.99, 10.28, 7.44], [1.91, 4.86, 2.83], [4.78, 2.07, 6.45], [6.26, 8.42, 9.12], [7.08, 1.87, 10.48], [9.79, 10.15, 5.99], [7.68, 9.54, 0.76], [7.04, 5.17, 1.7], [6.94, 4.97, 5.47], [4.26, 5.31, 0.86], [2.9, 0.65, 4.7], [8.6, 6.81, 10.25], [10.31, 7.4, 7.76]], "Zr": [[5.05, 5.43, 7.8], [1.86, 5.43, 9.88], [3.87, 2.73, 9.24], [3.61, 7.7, 5.32], [5.32, 2.84, 3.11], [1.43, 4.93, 6.56], [7.11, 7.91, 4.18], [0.93, 8.59, 0.12], [2.66, 0.73, 1.74]]}}, "density": {"method": "The volume that VASP's r²SCAN+rVV10 gave after the learned potential's quench.", "known_error": "It was 4% from the measured density (root mean square) in 45 oxide glasses and dense films.", "g_per_cm3": 3.56}, "thermal_conductivity": {"method": "Calculated by the harmonic theory of Allen and Feldman, in r²SCAN+rVV10 without spin, by our plane-wave PAW DFT code. That relaxed the cell's atoms again at its volume, to 0.003 eV/Å, and found its force constants by perturbation theory, at 500 eV and Γ. They were interpolated to 4×4×4 wavevectors, with the long-ranged forces of the Born charges. A mode's diffusivity sums its couplings to the others by the heat flux, and we gave that sum's delta function a Gaussian's standard deviation of 1.6 meV, which is four spacings of the lower half of the modes. The modes have Bose–Einstein statistics, and the structure is frozen at every temperature. Anharmonicity, the long free paths of sound waves, any electrons' heat and a film's interfaces are left out.", "known_error": "It usually reads low, and it failed its check on films. For about 55 bulk oxide glasses at room temperature, it gave a median 0.8 of the measured value, and 0.65 to 1.1 for eight in ten. About a quarter of those were measured as diffusivities, which we multiplied by our own heat capacities. For 19 oxide and nitride films the median was 0.8 too, but that range was 0.5 to 1.6, and it predicted the changes between one laboratory's films no better than assuming none. In–Zn and In–Ga–Zn oxides read 0.45 to 0.75, and no oxide of Hf or Zr could be checked. Other temperatures are nearly unchecked, and the cold values can be much lower still, as Si₃N₄'s was at 100 K.", "at_300_k_w_per_m_k": 0.947, "along_x_y_and_z_at_300_k_w_per_m_k": [0.966, 0.956, 0.919], "by_temperature_w_per_m_k": {"100 K": 0.422, "150 K": 0.616, "200 K": 0.76, "250 K": 0.866, "300 K": 0.947, "400 K": 1.06, "500 K": 1.12, "600 K": 1.16}}, "dielectric_response": {"method": "Perturbation theory in r²SCAN+rVV10 by our DFT code, on a shifted 2×2×2 mesh, with the ions' part from the harmonic modes at Γ. One soft mode can dominate that part in a cell.", "known_error": "These weren't themselves checked against measurements. In 356 oxide cells both constants were a median 2% above those of a method in VASP, whose static constant erred by about 25% against measured oxides. That one was 1.6 to 1.8 times too high for five of nine films with much La or Zr, and only 0.4 to 0.6 of the four highest measured constants, those of Nb₂O₅, SrTa₂O₆, LaLuO₃ and a bismuth borate.", "electronic_dielectric_constant": 3.91, "static_dielectric_constant": 11.0, "mean_born_charges_e": {"Al": 2.85, "B": 2.09, "N": -2.48, "O": -2.1, "Si": 3.4, "Zr": 4.67}}, "run_times": ["r²SCAN+rVV10 relaxation, perturbation theory with a field and Allen–Feldman sums in our DFT code (100 atoms): 398 s on 16 vCPUs (AMD EPYC)."]}